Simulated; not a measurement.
{"formula": "VGe2", "space_group": "P6_222", "property": "phonon-limited electrical resistivity", "method": {"name": "An attempt at harmonic phonons and their coupling to the electrons by linear response in r²SCAN, without spin–orbit coupling, and then at the Boltzmann equation, whose result our own script scales to the converged plasma energy", "program": "dft", "known_error": "In our tests it gave 0.35 to 1.6 times the measured resistivities of 37 compounds, and typically 0.85 times."}, "caution": "Some of these results are doubtful; see the notes after them.", "structure": {"cell": {"a": 4.775, "c": 6.582}, "sites": [["V", "3c", 0.5, 0, 0], ["Ge", "6i", 0.1662, 0.3324, 0]], "relaxed_in": "r²SCAN", "starting_structure": "a calculated one from the Materials Project"}, "values": {"resistivity_300K_microohm_cm": null}, "ground_state": {"method": "r²SCAN", "program": "dft", "energy_above_hull_meV_per_atom": 95, "magnetic_order": "ferromagnetic"}, "notes_on_the_results": {"notes": ["No value is given. The ground state has moments, which a run in PBEsol didn't keep, and this calculation is of the crystal without them.", "The run's numbers follow all the same. They may be far off.", "The DFT code relaxed the crystal again in r²SCAN, where its volume is 0.2% smaller. Linear response gave its harmonic phonons and their coupling to the electrons, on a mesh that stands for a supercell 13 Å wide. The electrons' smearing of 0.4 eV, with which the phonons were calculated, can hide a weak charge-density wave. For the sums over the Fermi surface, the phonons and their coupling were interpolated onto a much denser mesh.", "By the Boltzmann equation, phonons give a perfect crystal 75.1 μΩ cm at 300 K, as the inverse of its mean conductivity. It is 87.6 in the plane of a and b, and 58.5 along c.", "Carriers, in r²SCAN: a plasma energy of 2.58 eV, 0.86 states per eV per atom at the Fermi level, and a root mean square speed of 0.21 × 10⁶ m/s. The plasma energy is a root mean square over directions. It is 2.36 in the plane of a and b, and 2.96 along c. The density of states is averaged over much less than 0.1 eV, and a mean over that range differs from it.", "Scattering: λ = 0.54, and λ_tr = 0.53 with each collision counted by how much it turns the current. Half of λ_tr comes from phonons under 25.8 meV. The lifetime, by Drude's formula, is 9.81 fs.", "In μΩ cm, the resistivity is 1207 λ_tr over the square of the plasma energy in eV, times 0.92 for how fully 300 K excites the phonons, and times 0.85 for the rest: the current favours the states that scatter least, and the bands change within kT of the Fermi level. With only the temperature and the phonons' excitation changed, as in Ziman's formula, it rises by 0.385% per K at 300 K, and falls to 8 μΩ cm at 77 K, where that formula errs high. Half of the resistivity at 77 K comes from phonons under 20.9 meV.", "The mean free path, weighted by the current, is 3.23 nm. A square wire 8 nm wide along c, the best of three directions at right angles, would have 70.4 μΩ cm, if its walls scatter every electron diffusely. Wires in other directions may differ: in our two tests on cubic metals, they gave up to 7% more in NiAl, and about twice as much in ReO₃.", "By Drude's formula, the resistivity is scaled from the plasma energy on the Fermi surface's mesh to the converged one. The mean free path isn't scaled, and its change with the mesh isn't given. With an eighth of the points on the mesh for the Fermi surface, the resistivity comes out 5% higher, and changes by up to 10% along single directions, and the wire's differs by 5%. That is usually mostly the coarser mesh's own error, and no error bar. The full mesh's density of states is within 3% of the converged one. The phonons' own mesh wasn't refined. At q = (0.5, 0, 0) and q = (0.5, 0, 0.5) in the reciprocal axes of the cell that is given, where a distortion would double the primitive cell, the phonons are merely interpolated, so an instability there could be missed.", "The Fermi level lies on a narrow peak, where the density of states is 59% above its mean over about 0.2 eV either way. The smeared phonons don't feel that peak, and scattering would wash it out, so λ may be too high. Spin fluctuations are left out, and if they are strong here they would add to the resistivity.", "The remaining notes are on the crystal's structure and ground state.", "Learned potentials relaxed some other structures of this formula and put them higher, and DFT didn't calculate them, so one may still be lower.", "DFT often gives a metal weak moments that the real one lacks, so this one's may not be real."]}, "run_times": {"this_property": ["r²SCAN single point, 2 runs (9 atoms): 7 s (100 k-points) and 22 s (968 k-points) on 4 vCPUs (AMD EPYC).", "r²SCAN relaxation (9 atoms, 384 k-points, 5 steps): 22 s on 4 vCPUs (AMD EPYC).", "r²SCAN DFPT electron–phonon coupling with its ground state, Boltzmann resistivity and Eliashberg equations (9 atoms, 486 k-points, 18-point q-mesh, 9,216-point fine k- and q-mesh): 91 min on 60 vCPUs (Intel Xeon).", "Together these used 91 vCPU-hours."]}}